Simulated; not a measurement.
{"formula": "MnPSe3", "space_group": "R-3", "property": "relaxed structure and ground state", "method": {"name": "RPBE", "program": "dft", "in_general": "The crystal is relaxed with density functional theory in a plane-wave PAW code, using RPBE, a GGA functional, with spin. DFT starts from a learned potential's guess (PET-MAD or PET-OMat) where that lies near the starting structure, and from the starting structure too where the guess goes far. A few collinear magnetic orders are tried wherever a moment survives, and the relaxation keeps the starting symmetry unless such an order lowers it. All this is at 0 K, for perfectly ordered crystals, without zero-point energy, spin–orbit coupling, a Hubbard U or long-range dispersion forces."}, "caution": "Some of these results are doubtful; see the notes after them.", "values": {"volume_Å3_per_atom": 31.74, "density_g_per_cm3": 3.38, "formation_energy_eV_per_atom": -0.293, "band_gap_eV": 1.22, "least_direct_gap_eV": 1.3, "magnetic_order": "antiferromagnetic", "net_spin_moment_μB_per_formula_unit": 0.0, "largest_atomic_spin_moment_μB": 4.31}, "structure": {"cell": {"a": 6.487, "c": 26.13}, "sites": [["Mn", "6c", 0, 0, 0.1667], ["P", "6c", 0, 0, 0.457], ["Se", "18f", 0.0023, 0.3357, 0.2322]], "relaxed_in": "RPBE", "starting_structure": "a calculated one from the Materials Project", "before_relaxation": {"space_group": "R-3", "cell": {"a": 6.4, "c": 20.716}, "sites": [["Mn", "6c", 0, 0, 0.1676], ["P", "6c", 0, 0, 0.4464], ["Se", "18f", 0.0017, 0.3378, 0.2488]]}}, "notes_on_the_results": {"notes": ["Relaxed MnPSe₃: space group R-3, 10 atoms in the primitive cell, 31.74 Å³ per atom, 3.38 g/cm³", "Neighbours: Mn has 6 Se at 2.76 Å [MnSe₆ octahedron, angles 86 to 95°]. P has 3 Se at 2.23 Å and 1 P at 2.25 Å. Se has 1 P at 2.23 Å and 2 Mn at 2.76 Å. The shortest Mn–Mn distance is 3.75 Å.", "The strongest bonds, judged by their lengths, form layers, and the shortest contact between those is Se–Se at 5.70 Å.", "DFT ends in this structure from a learned potential's guess, which lay near the starting structure.", "Formation energy: −0.293 eV per atom, from α-Mn (space group I-43m, taken as ferrimagnetic, unlike the real metal), black P (space group Cmce; measured enthalpies usually start from red P or else from white P, which lies higher) and trigonal Se (space group P3_121).", "Magnetism: antiferromagnetic, with no net moment. Spins are opposed in all of the Mn–Mn pairs at 3.75 Å. The spins form alternating (101) layers, 1.8 to 3.7 Å apart. The moments within atomic spheres, whose radii are about 0.4 of each atom's shortest bond and so grow with it, are Mn ±4.31 μB.", "This is the lowest state found from 13 collinear starts. On the structure relaxed from parallel spins, rougher runs with fewer k-points give the states these energies in meV per Mn, by the share of Mn–Mn pairs that are opposed: this order (all at 3.76 Å and all at 8.72 Å), −62; all at 3.76 Å and none at 8.72 Å, −62; 1/3 at 3.76 Å and all at 8.72 Å, −41; 1/3 at 3.76 Å and none at 8.72 Å, −41; parallel, 0. With each relaxed and with the full k-points, this state lies 63 meV per Mn below parallel spins. The list leaves out further states, from −32 up.", "Band gap (RPBE): 1.22 eV, indirect, from a point near k = (0.29, −0.14, 0.5) to a point near k = (0.66, −0.33, 0.06). The least direct gap is 1.30 eV, at a point near k = (0.66, −0.33, 0.31). Here k is in the reciprocal axes of the conventional cell."], "on_the_method": {"caveats": ["Its layers, chains or molecules are all but unbound in this functional, so its volume probably depends on where the relaxation stopped."]}}, "run_times": {"this_calculation": ["RPBE single point, 12 runs (spin-polarised): from 6 s (10 atoms, 50 k-points) to 19 s (10 atoms, 196 k-points, light settings) on 4 vCPUs (AMD EPYC), summing to 2.0 min.", "RPBE single point, 7 runs (20 atoms, spin-polarised, light settings): from 7 s (24 k-points) to 30 s (100 k-points) on 16 vCPUs, summing to 1.8 min.", "RPBE relaxation, 4 runs (10 atoms, spin-polarised): from 6 s (81 k-points, 2 steps) to 21 s (81 k-points, 13 steps) on 16 vCPUs (AMD EPYC), summing to 51 s.", "RPBE relaxation (10 atoms, 32 k-points, spin-polarised, 5 steps): 14 s on 4 vCPUs (AMD EPYC).", "RPBE single point with band energies, 3 runs (10 atoms, 196 k-points, spin-polarised): from 16 s (bands at 48 k-points) to 20 s (bands at 30 k-points) on 16 vCPUs, summing to 55 s.", "Together these used 65 vCPU-minutes."]}}